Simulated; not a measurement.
{"formula": "C36H34O4", "space_group": "P-1", "property": "Bader charges", "method": {"name": "r²SCAN+rVV10, with Bader's analysis of the density", "program": "our DFT code", "known_error": "In our tests on over 100 crystals, our DFT code's and VASP's mean charges of an element differed by 0.01 e in the median, and by about 0.3 e at most, in perchlorates, where our DFT code's match a calculation with all the electrons."}, "notes": ["Sites are numbered by element in the order of the structure's list, and are given only where an element's atoms differ by 0.05 e or more.", "A Bader charge is not an oxidation state: in a salt it's usually smaller, and in an alloy it also counts how the atoms share the space.", "Our own script averages the atoms' charges, and gives any maximum of the density on a bond between two like atoms of a non-metal or metalloid to those atoms."], "caution": "The crystal's structure or ground state is in some doubt; see the notes after the results.", "values": {"mean_charges_e": {"C": 0.1, "H": 0.03, "O": -1.17}, "charges_of_unlike_sites_e": {"C1": -0.02, "C2": 0.02, "C3": -0.02, "C4": 0.04, "C5": 0.44, "C6": 0.03, "C7": 0.04, "C8": -0.02, "C9": -0.04, "C10": 0.99, "C11": -0.02, "C12": -0.02, "C13": -0.02, "C14": 0.02, "C15": 0.45, "C16": -0.01, "C17": 0.02, "C18": -0.02, "H1": -0.01, "H2": 0.06, "H3": 0.06, "H4": 0.06, "H5": -0.02, "H6": 0.01, "H7": 0.03, "H8": -0.02, "H9": 0.01, "H10": 0.03, "H11": 0.04, "H12": 0.02, "H13": -0.01, "H14": 0.05, "H15": 0.08, "H16": 0.08, "H17": 0.05}, "mean_basin_volumes_Å3": {"C": 9.6, "H": 6.6, "O": 15.9}}, "structure": {"cell": {"a": 4.843, "b": 11.444, "c": 12.152, "alpha": 105.68, "beta": 97.46, "gamma": 91.61}, "sites": [["C", "2i", -0.0056, 0.2893, 0.4527], ["C", "2i", 0.0243, 0.8652, 0.207], ["C", "2i", 0.0421, 0.816, 0.5113], ["C", "2i", 0.0389, 0.4843, 0.8428], ["C", "2i", 0.0586, 0.0384, 0.8356], ["C", "2i", 0.1002, 0.6439, 0.1922], ["C", "2i", 0.1039, 0.2621, 0.8267], ["C", "2i", 0.1715, 0.4216, 0.1676], ["C", "2i", 0.196, 0.6917, 0.6367], ["C", "2i", 0.2275, 0.3785, 0.5067], ["C", "2i", 0.259, 0.9009, 0.565], ["C", "2i", 0.2698, 0.9095, 0.2862], ["C", "2i", 0.285, 0.912, 0.9514], ["C", "2i", 0.2825, 0.0209, 0.9187], ["C", "2i", 0.3259, 0.0284, 0.2876], ["C", "2i", 0.418, 0.7751, 0.689], ["C", "2i", 0.4511, 0.8821, 0.655], ["C", "2i", 0.4958, 0.8914, 0.0304], ["H", "2i", 0.071, 0.3302, 0.1472], ["H", "2i", 0.1037, 0.1712, 0.5594], ["H", "2i", 0.1145, 0.8439, 0.9149], ["H", "2i", 0.1695, 0.6101, 0.6645], ["H", "2i", 0.1475, 0.5057, 0.9317], ["H", "2i", 0.2004, 0.487, 0.788], ["H", "2i", 0.195, 0.6657, 0.2827], ["H", "2i", 0.2724, 0.6464, 0.1422], ["H", "2i", 0.1928, 0.2875, 0.9181], ["H", "2i", 0.279, 0.2677, 0.7788], ["H", "2i", 0.2477, 0.4534, 0.4654], ["H", "2i", 0.2852, 0.4439, 0.2553], ["H", "2i", 0.3263, 0.4198, 0.1092], ["H", "2i", 0.2837, 0.9824, 0.537], ["H", "2i", 0.3947, 0.8582, 0.3343], ["H", "2i", 0.4352, 0.2399, 0.2419], ["H", "2i", 0.4823, 0.808, 0.0554], ["O", "2i", 0.1262, 0.0599, 0.2135], ["O", "2i", 0.3921, 0.3757, 0.5909]], "relaxed_in": "r²SCAN+rVV10", "starting_structure": "a measured one from the Crystallography Open Database"}, "ground_state": {"method": "r²SCAN+rVV10", "program": "our DFT code", "energy_above_hull_meV_per_atom": 165, "magnetic_order": "none"}, "notes_on_the_results": {"notes": ["The remaining notes are on the crystal's structure and ground state.", "Its volume ends 6% smaller than in the measured structure from which it began. The calculation leaves out thermal and zero-point expansion.", "In our tests on crystals of molecules, so narrow a gap in r²SCAN+rVV10 was typically 25 to 40% narrower than HSE06's, which may itself be too narrow."]}, "run_times": {"this_property": ["Our DFT code, r²SCAN+rVV10 single point with Bader charges (74 atoms, 72 k-points): 31 s on 16 vCPUs (AMD EPYC)."]}}